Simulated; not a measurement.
{"formula": "SrPd4SbP2", "space_group": "P4/mmm", "property": "Mössbauer parameters", "of": {"nucleus": "121Sb"}, "method": {"name": "r²SCAN", "program": "dft", "known_error": "In our tests its isomer shifts missed 16 measured ones by 0.5 mm/s on average, and its quadrupole couplings missed 83 measured ones of various elements, three of them Sb's, by 10% in the median."}, "notes": ["The parameters are for atoms at rest. Velocities are for the γ ray of 37.13 keV. The coupling is eQVzz, for the ground level's tabulated quadrupole moment Q of −543 mb (Stone, IAEA, INDC(NDS)-0833, 2021).", "The isomer shift is against InSb, from the density at the nucleus by a straight line that is fitted to the measured shifts of 16 sites. In our tests that line put InSb itself at +0.47 mm/s, and not at zero. How well it ranks similar crystals hasn't been tested.", "Spin–orbit coupling is left out, which can move the gradients at and beside Sb. In our tests it moved some heavy elements' by next to nothing, and Bi's in Bi₂Se₃ by over half."], "values": {"sites": {"Sb": {"isomer_shift_mm_per_s": 1.5, "quadrupole_coupling_mm_per_s": -3.02, "Vzz_1e21_V_per_m2": 6.89, "asymmetry": 0, "Vzz_axis": "along c"}}}, "structure": {"cell": {"a": 4.311, "c": 7.91}, "sites": [["Sr", "1a", 0, 0, 0], ["Pd", "4i", 0, 0.5, 0.2975], ["Sb", "1b", 0, 0, 0.5], ["P", "2h", 0.5, 0.5, 0.1433]], "relaxed_in": "r²SCAN", "starting_structure": "a calculated one from the Alexandria database"}, "ground_state": {"method": "r²SCAN", "program": "dft", "energy_above_hull_meV_per_atom": 39, "magnetic_order": "none"}, "notes_on_the_results": {"notes": ["By Löwdin's projections, Sb's valence shell holds 1.56 s and 3.39 p electrons, of which the p orbital along the axis of Vzz holds 1.07 electrons, and the two across it 1.16 each on average. These counts move charge from anions to cations, so they compare only between sites with like neighbours, and to about 0.03 electron. In our tests an imbalance of under 0.2 electron followed the gradient poorly. In a few test crystals an s electron was worth about −19 mm/s of shift, and a p electron +1."]}, "run_times": {"this_property": ["r²SCAN single point with electric field gradients (8 atoms, 2,700 k-points): 14 s on 16 vCPUs (AMD EPYC).", "r²SCAN single point with electric field gradients (8 atoms, 1,280 k-points): 24 s on 4 vCPUs (AMD EPYC).", "r²SCAN single point (8 atoms, 576 k-points): 22 s on 4 vCPUs (AMD EPYC).", "Together these used 6.8 vCPU-minutes."]}}